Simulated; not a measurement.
{"formula": "In2Se3", "space_group": "P6_1", "property": "second-order optical susceptibility", "method": {"name": "r²SCAN perturbation theory to third order, for the electrons at low frequency with the ions held, on the structure from r²SCAN+rVV10", "program": "The DFT code, with our own scripts for the figures over directions", "known_error": "In our tests on 17 crystals with gaps over 1.5 eV in r²SCAN, a main entry was typically 15% from the one measured with infrared light and at worst 3 times it, in NaNO₂, and small entries were far rougher."}, "notes": ["The response has local fields but no excitons, and keeps r²SCAN's own gap, which is about 1.5 eV on its k-mesh, though a mesh can miss the band edges.", "d is half of χ⁽²⁾, in Voigt's notation with x along a and z along c. Symmetry, and Kleinman's at low frequency, gives the entries that aren't listed, and all change sign in the inverted crystal.", "A powder's d is Kurtz and Perry's root mean square over orientations, which ignores phase matching. The largest d is a size, without its sign.", "The remaining notes are on the crystal's structure and ground state.", "The gap in r²SCAN+rVV10 is typically 20 to 30% too narrow, by our tests."], "values": {"powder_d_pm_per_V": 9.14, "largest_d_with_pump_and_harmonic_polarised_alike_pm_per_V": 20.7, "light_polarised_for_that_d": "along c", "d_pm_per_V": {"d33": -20.7, "d31": 6.3}, "refractive_indices_for_light_polarised": {"across c": 2.62, "along c": 2.588}, "miller_ratio_pm_per_V": 0.047}, "structure": {"cell": {"a": 7.192, "c": 19.346}, "sites": [["In", "6a", 0.0096, 0.3109, 0], ["In", "6a", 0.0167, 0.6717, 0.1389], ["Se", "6a", 0.0305, 0.6643, 0.3514], ["Se", "6a", 0.0418, 0.6946, 0.0029], ["Se", "6a", 0.0748, 0.346, 0.1462]], "relaxed_in": "r²SCAN+rVV10", "starting_structure": "a measured one from the Crystallography Open Database"}, "ground_state": {"method": "r²SCAN+rVV10", "program": "dft", "energy_above_hull_meV_per_atom": 0, "magnetic_order": "none"}, "notes_on_the_results": {"notes": ["Miller's ratio is the powder's d over the cube of the mean linear susceptibility. The run bounds its own numerical error at 0.09 pm/V in an entry of d."]}, "run_times": {"this_property": ["r²SCAN DFPT Raman tensors and χ⁽²⁾ with their ground state (30 atoms, 32 k-points, 108-point k-mesh for the density and further k-points of its own for the field's response): 13 min on 16 vCPUs (AMD EPYC)."]}}